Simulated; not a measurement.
{"material": "amorphous Hf₀.₉Ti₀.₁O₂ on SiGe₃", "family": "amorphous insulators on silicon, germanium and other cubic channels", "design": {"channel": "SiGe3", "host": "Hf", "guest": "Ti", "share": 0.1, "nitrogen": 0}, "what": "one periodic stack of amorphous Hf₀.₉Ti₀.₁O₂ and SiGe₃(001), with two interfaces", "formula": "Hf36Ti4Ge64O96Si24", "method": "A stack is periodic, with two abrupt interfaces on SiGe₃(001), and has no native oxide, interlayer, hydrogen or fixed charge. The insulator has just enough extra anions to take the electrons of the faces' cut bonds. The channel is an unstrained, ordered cell of eight atoms, and not a random alloy. The insulator was melted and quenched between the faces by the learned potential PET-MAD, with every mass set to 25 u, under restraints that keep the channel whole, its back bonds free of anions, the anions apart and the film unpolarised. Then r²SCAN relaxed it for up to about eight steps at one k-point, with the channel's inner planes held, and lined up the two sides by the potentials at their atoms. The insulator's edges are medians over 6 cells of the glass alone, which PET-MAD quenched and r²SCAN relaxed. They are from PBE0 with 1/ε∞ of exact exchange, in one snapshot of PET-MAD's zero-point and 300 K vibrations. The channel's edges are HSE06's at r²SCAN's lattice, with the valence edge raised as spin–orbit coupling raises r²SCAN's. The code is our DFT code, but for the channel's lattice and spin–orbit shift and the glass's ε∞, which are VASP's.", "check_against_measurements": {"summary": "This method failed its check, against internal photoemission from one group on 12 channels and photoemission from seven groups on silicon. Between channels, a change in the insulator's conduction edge over the channel's valence edge was 0.68 eV off (root mean square), where 0.5 was allowed and predicting no change gives 0.70. A change of insulator was 0.69 eV off for electrons, against 0.64, and 0.87 for holes, against 0.92. Without silica, both were about twice as far off as predicting no change. Against internal photoemission, the conduction edges of insulators other than silica lay 0.5 eV too low on silicon, on average, and 0.5 eV too high on germanium. Barriers for holes were 0.7 eV too high on average, and Al₂O₃'s and HfO₂'s on silicon 0.9 to 2.3 eV too high. Nine of the alloy channels weren't compared, SiGe among them. The channel's gap, which the barrier for electrons subtracts, is unchecked, as are the density, the permittivity and the bonds.", "properties": {}}, "caveats": ["The potential feels no long-range field, and it sets where the ions near the interface end up, and so the interface's dipole. Melting eight pairs again in r²SCAN moved their mean barriers by up to 0.7 eV, and the standard errors leave that out.", "A stack has a gap if r²SCAN gives it over 0.3 eV at its one k-point. The others are averaged in, and the mean is unsound if they are the majority.", "By our own rule, a cell is partly crystallised if its cations' strongest Bragg peak is over half a perfect crystal's. Glassy ones have 0.15 to 0.4 of it, and some lie between.", "The hybrid's gaps of these glasses can miss those of real films by about 2 eV either way. Silica's is 9.9 eV against a measured 8.9 (Afanas'ev and Stesmans, 2000)."], "this_stack": {"electron_barrier_ev": 2.436, "hole_barrier_ev": 2.567, "r2scan_gap_at_one_k_point_ev": 1.147}, "mean_of_all_stacks": {"electron_barrier_ev": 2.162, "hole_barrier_ev": 2.843, "percent_with_a_gap": 100.0}, "partly_crystallised": false, "strongest_bragg_peak_of_the_cations": 0.271, "mean_atom_of_the_channel_faces": {"bonds_to_insulator_anions": 2.0, "bonds_to_insulator_cations": 0.0, "bonds_along_the_face": 0.0, "share_with_under_four_bonds": 0.0}, "largest_force_left_ev_angstrom": 0.032, "quench_ps": 13.8, "structure_from_learned_potential": {"lattice_angstrom": [[11.229, 0.0, 0.0], [0.0, 11.229, 0.0], [0.0, 0.0, 30.63]], "sites_fractional": [["Ge", 0.9888, 0.9943, 0.462], ["Ge", 0.2751, 0.2817, 0.4602], ["Ge", 0.0339, 0.5223, 0.453], ["Ge", 0.2392, 0.7293, 0.4534], ["Ge", 0.5348, 0.0199, 0.4612], ["Ge", 0.7321, 0.244, 0.4577], ["Ge", 0.5013, 0.4726, 0.4592], ["Ge", 0.7829, 0.7767, 0.4568], ["Ge", 0.3746, 0.1204, 0.4178], ["Ge", 0.3868, 0.6186, 0.4127], ["Ge", 0.8747, 0.126, 0.4139], ["Ge", 0.8779, 0.6239, 0.412], ["Si", 0.1412, 0.3812, 0.4094], ["Si", 0.1303, 0.8842, 0.4148], ["Si", 0.6296, 0.3745, 0.4084], ["Si", 0.6402, 0.8854, 0.4118], ["Si", 0.2515, 0.002, 0.3689], ["Si", 0.2579, 0.5039, 0.3653], ["Si", 0.7547, 0.0055, 0.3659], ["Si", 0.7512, 0.5019, 0.3669], ["Ge", 0.0044, 0.254, 0.369], ["Ge", 0.0042, 0.7566, 0.3682], ["Ge", 0.4984, 0.2462, 0.3679], ["Ge", 0.5077, 0.7562, 0.3692], ["Ge", 0.1264, 0.1236, 0.3208], ["Ge", 0.3736, 0.3764, 0.3208], ["Ge", 0.1264, 0.6236, 0.3208], ["Ge", 0.3736, 0.8764, 0.3208], ["Ge", 0.6264, 0.1236, 0.3208], ["Ge", 0.8736, 0.3764, 0.3208], ["Ge", 0.6264, 0.6236, 0.3208], ["Ge", 0.8736, 0.8764, 0.3208], ["Ge", 0.0014, 0.9986, 0.2739], ["Ge", 0.2486, 0.2514, 0.2739], ["Ge", 0.0014, 0.4986, 0.2739], ["Ge", 0.2486, 0.7514, 0.2739], ["Ge", 0.5014, 0.9986, 0.2739], ["Ge", 0.7486, 0.2514, 0.2739], ["Ge", 0.5014, 0.4986, 0.2739], ["Ge", 0.7486, 0.7514, 0.2739], ["Ge", 0.3736, 0.1236, 0.2281], ["Ge", 0.3736, 0.6236, 0.2281], ["Ge", 0.8736, 0.1236, 0.2281], ["Ge", 0.8736, 0.6236, 0.2281], ["Si", 0.1264, 0.3764, 0.2281], ["Si", 0.1264, 0.8764, 0.2281], ["Si", 0.6264, 0.3764, 0.2281], ["Si", 0.6264, 0.8764, 0.2281], ["Si", 0.2486, 0.9986, 0.1833], ["Si", 0.2486, 0.4986, 0.1833], ["Si", 0.7486, 0.9986, 0.1833], ["Si", 0.7486, 0.4986, 0.1833], ["Ge", 0.0014, 0.2514, 0.1833], ["Ge", 0.0014, 0.7514, 0.1833], ["Ge", 0.5014, 0.2514, 0.1833], ["Ge", 0.5014, 0.7514, 0.1833], ["Ge", 0.1264, 0.1236, 0.1375], ["Ge", 0.3736, 0.3764, 0.1375], ["Ge", 0.1264, 0.6236, 0.1375], ["Ge", 0.3736, 0.8764, 0.1375], ["Ge", 0.6264, 0.1236, 0.1375], ["Ge", 0.8736, 0.3764, 0.1375], ["Ge", 0.6264, 0.6236, 0.1375], ["Ge", 0.8736, 0.8764, 0.1375], ["Ge", 0.0039, 0.0006, 0.0907], ["Ge", 0.2485, 0.2491, 0.0886], ["Ge", 0.001, 0.501, 0.0906], ["Ge", 0.251, 0.7489, 0.0904], ["Ge", 0.502, 0.0016, 0.0891], ["Ge", 0.7551, 0.2409, 0.0914], ["Ge", 0.5008, 0.502, 0.0909], ["Ge", 0.7411, 0.7551, 0.0907], ["Ge", 0.368, 0.1145, 0.0411], ["Ge", 0.3792, 0.6299, 0.0428], ["Ge", 0.8782, 0.1159, 0.0422], ["Ge", 0.8643, 0.624, 0.0486], ["Si", 0.1289, 0.3822, 0.0443], ["Si", 0.1273, 0.8754, 0.047], ["Si", 0.631, 0.3718, 0.0517], ["Si", 0.6295, 0.8847, 0.0423], ["Si", 0.2595, 0.9671, 0.9976], ["Si", 0.2675, 0.4901, 0.0013], ["Si", 0.7834, 0.9673, 0.9969], ["Si", 0.7687, 0.4725, 0.0083], ["Ge", 0.9856, 0.273, 0.9995], ["Ge", 0.985, 0.7576, 0.0066], ["Ge", 0.4887, 0.2707, 0.0055], ["Ge", 0.4859, 0.7785, 0.9965], ["O", 0.7268, 0.977, 0.7821], ["O", 0.5307, 0.2693, 0.9481], ["O", 0.3425, 0.2172, 0.7152], ["Hf", 0.8317, 0.6026, 0.8342], ["Hf", 0.6405, 0.3642, 0.7259], ["O", 0.3478, 0.8606, 0.9789], ["O", 0.3849, 0.6591, 0.7574], ["O", 0.608, 0.3416, 0.6625], ["O", 0.7957, 0.4456, 0.6961], ["O", 0.7525, 0.0256, 0.5316], ["O", 0.2697, 0.0132, 0.5308], ["Hf", 0.3323, 0.4215, 0.6009], ["O", 0.7188, 0.7445, 0.5078], ["O", 0.3852, 0.3826, 0.4813], ["Hf", 0.8554, 0.1502, 0.5545], ["Hf", 0.7499, 0.0911, 0.7269], ["Hf", 0.2978, 0.0392, 0.8046], ["O", 0.5358, 0.3876, 0.7862], ["Ti", 0.5727, 0.246, 0.6199], ["O", 0.1766, 0.0455, 0.6146], ["O", 0.295, 0.4169, 0.8627], ["O", 0.1992, 0.5308, 0.7171], ["O", 0.5351, 0.5184, 0.7189], ["O", 0.6559, 0.5526, 0.5963], ["Ti", 0.5535, 0.6744, 0.6202], ["O", 0.6071, 0.1559, 0.4741], ["Hf", 0.2129, 0.8822, 0.6467], ["O", 0.4467, 0.5901, 0.8325], ["O", 0.4354, 0.0021, 0.7687], ["O", 0.2897, 0.8657, 0.8266], ["Ti", 0.4135, 0.3449, 0.82], ["O", 0.6631, 0.6313, 0.8492], ["O", 0.0109, 0.258, 0.567], ["O", 0.4618, 0.1434, 0.6421], ["Hf", 0.0749, 0.6654, 0.699], ["Hf", 0.8964, 0.4284, 0.7539], ["O", 0.6295, 0.0894, 0.8657], ["Hf", 0.8022, 0.0941, 0.897], ["O", 0.8785, 0.1962, 0.8452], ["O", 0.974, 0.5781, 0.7429], ["O", 0.3725, 0.3851, 0.9923], ["Hf", 0.682, 0.8733, 0.5488], ["O", 0.0923, 0.2565, 0.8548], ["O", 0.8059, 0.0835, 0.6674], ["Hf", 0.6535, 0.4084, 0.9132], ["O", 0.9443, 0.4495, 0.8223], ["O", 0.4212, 0.5785, 0.6224], ["Hf", 0.8863, 0.9413, 0.6414], ["O", 0.9675, 0.6042, 0.6509], ["O", 0.118, 0.8169, 0.8963], ["O", 0.5959, 0.4885, 0.5051], ["O", 0.7969, 0.4715, 0.8832], ["O", 0.2449, 0.5204, 0.9491], ["O", 0.8798, 0.8644, 0.9834], ["O", 0.2797, 0.3781, 0.7852], ["Hf", 0.4728, 0.1529, 0.8934], ["O", 0.0018, 0.9706, 0.8169], ["O", 0.7023, 0.681, 0.6593], ["O", 0.6072, 0.9734, 0.7002], ["Hf", 0.1535, 0.1312, 0.5531], ["Hf", 0.0204, 0.4289, 0.5615], ["O", 0.8799, 0.3897, 0.9941], ["Hf", 0.8075, 0.5446, 0.6424], ["O", 0.3079, 0.9975, 0.6829], ["Hf", 0.6774, 0.412, 0.5544], ["O", 0.7432, 0.5086, 0.78], ["O", 0.1314, 0.2522, 0.6775], ["O", 0.2431, 0.7212, 0.6773], ["Hf", 0.3694, 0.5957, 0.692], ["O", 0.3959, 0.1788, 0.8321], ["Hf", 0.2158, 0.3471, 0.7207], ["O", 0.0079, 0.0763, 0.5114], ["O", 0.9827, 0.4603, 0.5015], ["O", 0.2919, 0.8228, 0.5958], ["O", 0.9277, 0.0622, 0.7463], ["O", 0.7696, 0.8589, 0.6044], ["O", 0.9741, 0.032, 0.9032], ["O", 0.8535, 0.4555, 0.5848], ["Hf", 0.307, 0.6916, 0.815], ["O", 0.0624, 0.4613, 0.8925], ["O", 0.3386, 0.719, 0.8884], ["O", 0.3221, 0.7642, 0.4998], ["Hf", 0.0036, 0.1527, 0.7941], ["Ti", 0.6548, 0.9448, 0.8335], ["Hf", 0.4596, 0.074, 0.711], ["Hf", 0.139, 0.1466, 0.9086], ["O", 0.6346, 0.7387, 0.7627], ["O", 0.7974, 0.2669, 0.7496], ["O", 0.691, 0.5031, 0.9662], ["O", 0.5928, 0.1903, 0.7293], ["O", 0.305, 0.2276, 0.9194], ["O", 0.13, 0.6321, 0.4754], ["O", 0.8812, 0.7687, 0.8119], ["Hf", 0.3698, 0.403, 0.9201], ["O", 0.0559, 0.3295, 0.7662], ["O", 0.9404, 0.6787, 0.8836], ["O", 0.3233, 0.4117, 0.6653], ["O", 0.7735, 0.2681, 0.9167], ["O", 0.9404, 0.0471, 0.5949], ["O", 0.5122, 0.3358, 0.8735], ["Hf", 0.2656, 0.1641, 0.651], ["O", 0.1675, 0.1167, 0.7763], ["O", 0.5254, 0.9474, 0.5139], ["O", 0.426, 0.995, 0.9096], ["O", 0.9006, 0.869, 0.4771], ["Hf", 0.96, 0.867, 0.8674], ["Hf", 0.6489, 0.8019, 0.7047], ["Hf", 0.9242, 0.3428, 0.8833], ["O", 0.544, 0.839, 0.8485], ["O", 0.7807, 0.2964, 0.51], ["Hf", 0.2858, 0.8911, 0.8969], ["O", 0.5039, 0.5217, 0.9185], ["O", 0.1789, 0.4843, 0.5813], ["O", 0.1965, 0.0149, 0.9532], ["Hf", 0.9289, 0.8787, 0.7619], ["O", 0.0711, 0.8, 0.743], ["O", 0.7832, 0.9208, 0.8718], ["Hf", 0.5232, 0.6879, 0.8865], ["Hf", 0.5636, 0.5874, 0.7808], ["O", 0.4935, 0.7386, 0.6743], ["O", 0.8248, 0.8631, 0.707], ["O", 0.5089, 0.3557, 0.5806], ["Hf", 0.1027, 0.6311, 0.9069], ["O", 0.0582, 0.6697, 0.9677], ["O", 0.7147, 0.24, 0.5875], ["O", 0.552, 0.7529, 0.9463], ["O", 0.7366, 0.0407, 0.9557], ["O", 0.2698, 0.2511, 0.593], ["Hf", 0.1365, 0.4224, 0.8261], ["O", 0.533, 0.7952, 0.5794], ["O", 0.1617, 0.6047, 0.8334], ["Hf", 0.3707, 0.876, 0.5433], ["O", 0.2163, 0.0397, 0.8664], ["O", 0.0395, 0.8484, 0.6557], ["O", 0.1981, 0.251, 0.5076], ["O", 0.0163, 0.2547, 0.9417]]}, "structure_after_r2scan": {"lattice_angstrom": [[11.229, 0.0, 0.0], [0.0, 11.229, 0.0], [0.0, 0.0, 30.63]], "sites_fractional": [["Ge", 0.9849, 0.9865, 0.4598], ["Ge", 0.2705, 0.2793, 0.4552], ["Ge", 0.0289, 0.5212, 0.4531], ["Ge", 0.2345, 0.7281, 0.4501], ["Ge", 0.5303, 0.0199, 0.4597], ["Ge", 0.7256, 0.2427, 0.4554], ["Ge", 0.4952, 0.4707, 0.456], ["Ge", 0.7789, 0.7732, 0.4559], ["Ge", 0.3716, 0.1172, 0.4164], ["Ge", 0.3831, 0.6186, 0.4111], ["Ge", 0.8717, 0.1239, 0.4142], ["Ge", 0.8732, 0.6203, 0.412], ["Si", 0.1351, 0.3819, 0.4084], ["Si", 0.1285, 0.8835, 0.4131], ["Si", 0.627, 0.3747, 0.4068], ["Si", 0.638, 0.8845, 0.4121], ["Si", 0.2501, 0.0002, 0.3673], ["Si", 0.2553, 0.5022, 0.3643], ["Si", 0.7529, 0.0039, 0.3655], ["Si", 0.75, 0.5003, 0.3656], ["Ge", 0.0018, 0.2522, 0.3681], ["Ge", 0.0014, 0.7542, 0.3679], ["Ge", 0.4971, 0.2444, 0.367], ["Ge", 0.507, 0.7555, 0.3682], ["Ge", 0.1264, 0.1236, 0.3208], ["Ge", 0.3736, 0.3764, 0.3208], ["Ge", 0.1264, 0.6236, 0.3208], ["Ge", 0.3736, 0.8764, 0.3208], ["Ge", 0.6264, 0.1236, 0.3208], ["Ge", 0.8736, 0.3764, 0.3208], ["Ge", 0.6264, 0.6236, 0.3208], ["Ge", 0.8736, 0.8764, 0.3208], ["Ge", 0.0014, 0.9986, 0.2739], ["Ge", 0.2486, 0.2514, 0.2739], ["Ge", 0.0014, 0.4986, 0.2739], ["Ge", 0.2486, 0.7514, 0.2739], ["Ge", 0.5014, 0.9986, 0.2739], ["Ge", 0.7486, 0.2514, 0.2739], ["Ge", 0.5014, 0.4986, 0.2739], ["Ge", 0.7486, 0.7514, 0.2739], ["Ge", 0.3736, 0.1236, 0.2281], ["Ge", 0.3736, 0.6236, 0.2281], ["Ge", 0.8736, 0.1236, 0.2281], ["Ge", 0.8736, 0.6236, 0.2281], ["Si", 0.1264, 0.3764, 0.2281], ["Si", 0.1264, 0.8764, 0.2281], ["Si", 0.6264, 0.3764, 0.2281], ["Si", 0.6264, 0.8764, 0.2281], ["Si", 0.2486, 0.9986, 0.1833], ["Si", 0.2486, 0.4986, 0.1833], ["Si", 0.7486, 0.9986, 0.1833], ["Si", 0.7486, 0.4986, 0.1833], ["Ge", 0.0014, 0.2514, 0.1833], ["Ge", 0.0014, 0.7514, 0.1833], ["Ge", 0.5014, 0.2514, 0.1833], ["Ge", 0.5014, 0.7514, 0.1833], ["Ge", 0.1264, 0.1236, 0.1375], ["Ge", 0.3736, 0.3764, 0.1375], ["Ge", 0.1264, 0.6236, 0.1375], ["Ge", 0.3736, 0.8764, 0.1375], ["Ge", 0.6264, 0.1236, 0.1375], ["Ge", 0.8736, 0.3764, 0.1375], ["Ge", 0.6264, 0.6236, 0.1375], ["Ge", 0.8736, 0.8764, 0.1375], ["Ge", 0.0012, 0.0024, 0.091], ["Ge", 0.2465, 0.2504, 0.0888], ["Ge", 0.9976, 0.5022, 0.0907], ["Ge", 0.2486, 0.7499, 0.0907], ["Ge", 0.4997, 0.003, 0.0894], ["Ge", 0.752, 0.2428, 0.0913], ["Ge", 0.4985, 0.5024, 0.0908], ["Ge", 0.7405, 0.7544, 0.0911], ["Ge", 0.363, 0.114, 0.0405], ["Ge", 0.3723, 0.6269, 0.0424], ["Ge", 0.8731, 0.1161, 0.0418], ["Ge", 0.8596, 0.6222, 0.047], ["Si", 0.1226, 0.3807, 0.044], ["Si", 0.1214, 0.8743, 0.0472], ["Si", 0.6261, 0.3711, 0.0503], ["Si", 0.6247, 0.882, 0.0431], ["Si", 0.2514, 0.9666, 0.9978], ["Si", 0.2617, 0.4852, 0.0009], ["Si", 0.7774, 0.965, 0.9978], ["Si", 0.7615, 0.4712, 0.0063], ["Ge", 0.9776, 0.2746, 0.9993], ["Ge", 0.981, 0.7572, 0.0059], ["Ge", 0.4818, 0.2692, 0.0048], ["Ge", 0.4767, 0.7785, 0.9984], ["O", 0.6993, 0.9677, 0.7839], ["O", 0.5199, 0.262, 0.9469], ["O", 0.3153, 0.2083, 0.7089], ["Hf", 0.8161, 0.6014, 0.8369], ["Hf", 0.6103, 0.3501, 0.72], ["O", 0.3404, 0.8603, 0.9806], ["O", 0.3616, 0.647, 0.7551], ["O", 0.5914, 0.3275, 0.6562], ["O", 0.7642, 0.4431, 0.6972], ["O", 0.7528, 0.0122, 0.5229], ["O", 0.2681, 0.0139, 0.5267], ["Hf", 0.3127, 0.4175, 0.5993], ["O", 0.7166, 0.7444, 0.5078], ["O", 0.3797, 0.3788, 0.4767], ["Hf", 0.8417, 0.1433, 0.5503], ["Hf", 0.7202, 0.0843, 0.7288], ["Hf", 0.2783, 0.0322, 0.8033], ["O", 0.5115, 0.3808, 0.7821], ["Ti", 0.5487, 0.2302, 0.6143], ["O", 0.15, 0.0392, 0.6084], ["O", 0.2841, 0.4154, 0.8591], ["O", 0.1747, 0.523, 0.7148], ["O", 0.5107, 0.5087, 0.7138], ["O", 0.6343, 0.5448, 0.5944], ["Ti", 0.5335, 0.6691, 0.6175], ["O", 0.5968, 0.1592, 0.4711], ["Hf", 0.1819, 0.8738, 0.6407], ["O", 0.4459, 0.5946, 0.8306], ["O", 0.3996, 0.9881, 0.7622], ["O", 0.2733, 0.858, 0.8256], ["Ti", 0.3952, 0.3332, 0.8179], ["O", 0.6666, 0.6504, 0.8626], ["O", 0.9974, 0.2516, 0.5602], ["O", 0.4378, 0.1287, 0.6367], ["Hf", 0.0486, 0.6545, 0.6964], ["Hf", 0.8653, 0.421, 0.756], ["O", 0.617, 0.0821, 0.8671], ["Hf", 0.7889, 0.0897, 0.898], ["O", 0.8636, 0.1928, 0.8455], ["O", 0.9479, 0.5629, 0.7386], ["O", 0.3648, 0.3808, 0.9903], ["Hf", 0.6665, 0.8739, 0.5461], ["O", 0.078, 0.2513, 0.854], ["O", 0.7779, 0.0835, 0.6701], ["Hf", 0.6398, 0.4002, 0.9131], ["O", 0.9295, 0.4459, 0.8219], ["O", 0.4003, 0.5735, 0.619], ["Hf", 0.8567, 0.9431, 0.6423], ["O", 0.9429, 0.592, 0.6472], ["O", 0.1054, 0.816, 0.8962], ["O", 0.5848, 0.486, 0.5032], ["O", 0.7803, 0.4601, 0.8812], ["O", 0.2337, 0.5144, 0.9489], ["O", 0.8745, 0.8639, 0.983], ["O", 0.2583, 0.361, 0.7829], ["Hf", 0.4588, 0.1472, 0.8928], ["O", 0.989, 0.9622, 0.8161], ["O", 0.683, 0.6765, 0.6563], ["O", 0.5814, 0.9644, 0.6989], ["Hf", 0.1481, 0.1292, 0.5473], ["Hf", 0.9982, 0.4231, 0.5622], ["O", 0.8743, 0.3921, 0.9904], ["Hf", 0.7814, 0.5331, 0.6417], ["O", 0.2793, 0.9875, 0.6767], ["Hf", 0.6579, 0.4026, 0.5527], ["O", 0.7215, 0.5138, 0.7848], ["O", 0.1056, 0.249, 0.6731], ["O", 0.2156, 0.7133, 0.6725], ["Hf", 0.3427, 0.5908, 0.6888], ["O", 0.3834, 0.167, 0.8301], ["Hf", 0.1895, 0.338, 0.718], ["O", 0.0022, 0.0622, 0.5105], ["O", 0.973, 0.4678, 0.5026], ["O", 0.261, 0.8161, 0.5893], ["O", 0.8995, 0.0604, 0.7489], ["O", 0.7366, 0.8682, 0.6051], ["O", 0.9619, 0.0289, 0.9024], ["O", 0.828, 0.4375, 0.5851], ["Hf", 0.2968, 0.6849, 0.8145], ["O", 0.0529, 0.4586, 0.891], ["O", 0.3163, 0.7073, 0.8882], ["O", 0.322, 0.7657, 0.4952], ["Hf", 0.9882, 0.1456, 0.7949], ["Ti", 0.6398, 0.9343, 0.8371], ["Hf", 0.4309, 0.0613, 0.7058], ["Hf", 0.1256, 0.1392, 0.9083], ["O", 0.6117, 0.7292, 0.7597], ["O", 0.7604, 0.2645, 0.7485], ["O", 0.6814, 0.4993, 0.9643], ["O", 0.5598, 0.1793, 0.7262], ["O", 0.2919, 0.2245, 0.9166], ["O", 0.1265, 0.6323, 0.4731], ["O", 0.8633, 0.7652, 0.8118], ["Hf", 0.3549, 0.3985, 0.9177], ["O", 0.0291, 0.3195, 0.7646], ["O", 0.9355, 0.6741, 0.8824], ["O", 0.301, 0.4098, 0.6634], ["O", 0.763, 0.2628, 0.918], ["O", 0.9075, 0.0522, 0.5968], ["O", 0.4973, 0.3293, 0.8712], ["Hf", 0.2368, 0.1551, 0.6469], ["O", 0.1497, 0.1093, 0.7739], ["O", 0.5163, 0.95, 0.5128], ["O", 0.4086, 0.992, 0.9096], ["O", 0.9094, 0.8519, 0.4713], ["Hf", 0.9468, 0.8612, 0.8673], ["Hf", 0.6269, 0.795, 0.7023], ["Hf", 0.9126, 0.3387, 0.8837], ["O", 0.5183, 0.8382, 0.85], ["O", 0.7706, 0.2962, 0.5079], ["Hf", 0.273, 0.8838, 0.895], ["O", 0.4903, 0.5149, 0.9169], ["O", 0.1578, 0.4763, 0.5808], ["O", 0.1863, 0.0125, 0.9534], ["Hf", 0.9058, 0.8746, 0.7621], ["O", 0.0405, 0.7917, 0.7389], ["O", 0.7716, 0.9145, 0.8736], ["Hf", 0.5111, 0.6837, 0.8885], ["Hf", 0.5415, 0.5763, 0.7747], ["O", 0.4716, 0.732, 0.6715], ["O", 0.7995, 0.8617, 0.7074], ["O", 0.4871, 0.347, 0.5773], ["Hf", 0.0996, 0.6284, 0.9058], ["O", 0.0523, 0.6703, 0.9659], ["O", 0.6872, 0.2206, 0.5808], ["O", 0.5359, 0.752, 0.9473], ["O", 0.7268, 0.0358, 0.9565], ["O", 0.2532, 0.2459, 0.5902], ["Hf", 0.1192, 0.4175, 0.8244], ["O", 0.5141, 0.788, 0.5758], ["O", 0.1498, 0.5989, 0.8299], ["Hf", 0.3595, 0.8714, 0.5417], ["O", 0.1999, 0.0329, 0.8654], ["O", 0.0093, 0.8446, 0.6513], ["O", 0.1887, 0.2476, 0.5014], ["O", 0.0083, 0.2519, 0.9417]]}, "definitions": "The barrier for holes is the channel's valence edge less the insulator's, and that for electrons is the insulator's conduction edge less the channel's. By our own rule, the glass's valence edge passes over one filled level for every 20 anions, which in oxides usually puts it 0.2 to 0.7 eV under the highest, and with nitrogen can put it further. Its conduction edge passes over up to as many empty levels that are spread over fewer than ten atoms.", "run_times": ["r²SCAN and HSE06 on the channel's crystal in our DFT code (8 atoms): 227 s on 16 vCPUs (AMD EPYC).", "melt, quench and vibrations of the glass with PET-MAD, 6 runs (99 atoms): 1,401 to 1,451 s each on 4 vCPUs (AMD EPYC).", "r²SCAN relaxation of the glass in our DFT code, 6 runs (99 atoms): 182 to 562 s each on 16 vCPUs (AMD EPYC).", "levels of the glass in our DFT code, once with HSE06 and twice with dielectric-dependent PBE0, 6 runs (99 atoms): 435 to 839 s each on 16 vCPUs (AMD EPYC, Intel Xeon).", "melt and quench of the insulator on the channel with PET-MAD, 10 runs (224 atoms): 720 to 3,553 s each on 16 vCPUs (AMD EPYC, Intel Xeon).", "r²SCAN relaxation of the stack in our DFT code, 10 runs (224 atoms): 289 to 1,115 s each on 16 vCPUs (AMD EPYC, Intel Xeon)."]}